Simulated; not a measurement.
{"formula": "Y6TeO12", "space_group": "R-3", "property": "point defect", "of": {"defect": "Sb on Te's site"}, "method": {"name": "r²SCAN supercell at one k-point, searched from several starting structures in PBEsol, relaxed in VASP, given its energies by single points in our DFT code, corrected for its size, and set against HSE06's band edges", "program": "VASP 6.6.1 for the supercells' structures, with our DFT code for their energies, our DFT code for the band edges and the permittivity, and pydefect 0.10.1 for the correction", "known_error": "Twenty-four acceptors' levels were 0.26 eV from measured ones on average, and mostly too deep, and localised holes were up to 0.8 eV too deep; formation energies were 0.5 eV off for Schottky and Frenkel pairs, nearly all in halides, and a like calculation of neutral oxygen vacancies was 0.8 eV off. All those tests but the oxygen vacancies' had VASP's energies for the supercells, and not our DFT code's. The cells weren't relaxed again in our DFT code, which would usually change the energies only slightly. A capture's relaxation and emission peak are more sensitive to that."}, "notes": ["Charges from +1 to −1 were calculated, in a supercell of 76 atoms whose images lie 9.8 Å apart. There, at one mean-value k-point, away from Γ, VASP relaxed nine defect structures with PBEsol, and then, with r²SCAN, the best at each charge that the defect held. A relaxation stops, often at its first step in the second functional, once it is predicted to gain under 4 meV more in the first or 8 meV in the second, and that gain is counted. One that runs out of steps may have up to 50 meV left. The size correction (after Kumagai and Oba) uses a static permittivity of 13.5 to 14.3 by axis.", "The remaining notes are on the crystal's structure and ground state.", "The gap in r²SCAN is typically 20 to 30% too narrow, by our tests."], "caution": "Some of these results are doubtful; see the notes after them.", "values": {"host_band_gap_eV": 4.75, "stable_charges": [0, -1], "further_charges_may_be_stable": true, "transition_levels": [{"charges": "0/-1", "above_valence_band_eV": 1.07, "below_conduction_band_eV": 3.68, "kind": "hole localised at the defect"}], "formation_energy_with_fermi_level_at_valence_band_top_eV": {"+1": null, "0": 0.94, "-1": 2.01}, "formation_energy_with_fermi_level_in_mid_gap_eV": -0.36, "growth_for_these_energies": {"favours_the_defect": "most", "chemical_potentials_from_elements_at_0_K_eV": {"Sb": -3.93, "Te": -3.25}, "in_equilibrium_with": ["O₂ gas at 1000 K and 1 bar", "solid Y₂O₃ from the Materials Project", "solid Y₃SbO₇ from the Materials Project"]}, "unpaired_electrons": {"0": 1, "-1": 0}, "capture_of_a_carrier": {"charge_before": 0, "captures": "electron", "zero_phonon_line_eV": 3.68, "relaxation_energy_eV": 1.23, "mean_phonon_energy_meV": 52, "huang_rhys_factor": 23.6, "classical_barrier_to_nonradiative_capture_eV": 1.22, "emission_peak_if_radiative_eV": 2.45, "emission_width_at_300_K_eV": 0.68}}, "structure": {"cell": {"a": 9.784, "c": 9.333}, "sites": [["Y", "18f", 0.0415, 0.2532, 0.6441], ["Te", "3a", 0, 0, 0], ["O", "18f", 0.0318, 0.2241, 0.4011], ["O", "18f", 0.0408, 0.185, 0.8888]], "relaxed_in": "r²SCAN", "starting_structure": "a calculated one from the Materials Project"}, "ground_state": {"method": "r²SCAN", "program": "our DFT code", "energy_above_hull_meV_per_atom": 0, "magnetic_order": "none"}, "notes_on_the_results": {"notes": ["Aligned by the mean electrostatic potential, HSE06's valence-band top lies 0.77 eV below r²SCAN's, and its conduction-band bottom 0.33 eV above r²SCAN's, whose gap is 3.64 eV with the supercell's settings. These values leave out spin–orbit coupling, which hardly changes the ground state's gap. Unless it is said below, a deep level stays put while those edges move, so its depth changes by that edge's shift.", "The formation energies and levels are from single points in our DFT code with r²SCAN, at the same k-point, on the structures that VASP relaxed: the perfect cell's and the defect's at charges of +1 and −1, and also as the trapped hole distorts it. The elements' energies are our DFT code's too, as the chemical potentials are. The structures, the spins, the orbitals that decide which states count and the relaxation that follows a capture are VASP's. So are r²SCAN's own gap and band edges above, and the energy by which the perfect crystal traps a carrier, which therefore compares only roughly with the energies here.", "At the level (0/−1) the hole is localised on a pair of O that were 2.73 Å apart. Its energy is taken from the orbital that it empties, in the distorted cell with that orbital filled, since r²SCAN would spread it out, and moves with the valence-band top from r²SCAN to HSE06. It isn't known whether the defect can turn positive, since no starting structure put a second hole into the first one's distortion.", "At a charge of −1, it has 6 O at 2.00 Å, where Te had 6 O at 1.95 Å. At a charge of 0 the defect has the localised hole. It is shared by two O, which close from 2.73 to 2.47 Å and hold 36% and 35% of its orbital.", "At a charge of +1 it or the atoms near it can rearrange, but the best such structure that was found didn't come out stable: it has 6 O at 1.91 to 2.09 Å, where Te had 6 O at 1.95 Å, and lies 0.3 Å off the site, and two O have formed a bond of 1.57 Å.", "At a charge of 0 the defect can capture an electron from the conduction-band bottom, which frees 3.68 eV. The atoms then move, by 2.7 amu^½ Å in mass-weighted distance, and give 1.23 eV to phonons, so the emission peaks at 2.45 eV. Of that relaxation, 0.35 eV is the correction for the cell's size, mostly for the ions' polarisation beyond it. The motion and its forces are only those within the cell. By the forces that set off that motion, the phonons' mean energy is 52 meV, and so the Huang–Rhys factor is 24. That makes the band 0.60 eV wide at half its height in the cold, and 0.68 eV at 300 K. The two states' parabolas cross 1.2 eV up, which is the classical barrier to capture without light. Any error in HSE06's gap passes into these energies. Stiff modes rule the phonons' mean energy, so the Huang–Rhys factor is a lower bound. The electron is taken from its band's edge, though by this method it first traps itself in this crystal, by 1.07 eV, which would lower the zero-phonon line by as much. In our tests in GaN, this method's emission peaks were 0.15 to 0.9 eV too low.", "By this method a hole also traps itself in the perfect crystal, by 0.74 eV, so no more than the rest of its depth binds it to the defect.", "O₂ is taken as no richer than at 1000 K and 1 bar, and all else is at 0 K. With the Fermi level less than 2.73 eV below the conduction-band bottom its energy is below zero, so it would form until it had pushed the Fermi level back.", "Only the nearest neighbours are listed, so longer bonds may be left out. HSE06 often makes so wide a gap too narrow, by a few tenths of an eV or, in the widest, by over 2 eV, so levels may lie further from one edge or both than is given, and one just inside the true gap may be missed. The edges' error also passes into the formation energies of charged states, and of those with a shallow or localised carrier.", "With two or more holes, this defect may have a lower structure than the search found, since two O atoms can then bond, and not every pair was tried. So the values that this is likeliest to change aren't given, and the others are for the structures that were found."]}, "run_times": {"this_property": ["Our DFT code, r²SCAN single point, 5 runs: from 10 s (19 atoms, 54 k-points) to 41 s (76 atoms, 1 k-point, charged cell) on 4 vCPUs, summing to 2.5 min.", "Our DFT code, HSE06 single point with band energies (19 atoms, 3×3×3 k-mesh, bands at 1 k-point): 40 s on 16 vCPUs (AMD EPYC).", "Our DFT code, r²SCAN single point with band energies, 2 runs (19 atoms, 100 k-points): 16 s (bands at 4 k-points) and 27 s (bands at 14 k-points) on 4 vCPUs.", "Our DFT code, r²SCAN DFPT Γ-point phonons, permittivity and Born charges with their ground state (19 atoms, 54 k-points, further k-points of its own for the field's response): 41 s on 16 vCPUs (AMD EPYC).", "pydefect, finite-size charge corrections, 14 runs: 2 to 5 s each on 4 vCPUs, summing to 47 s.", "Its runs, timed or not, include those on the perfect crystal, and any on an element, but not those behind its hull of competing phases."]}}